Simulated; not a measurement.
{"formula": "MgF2", "space_group": "P4_2/mnm", "property": "elastic stiffness", "method": {"name": "r²SCAN, from the stresses under strains of about 1% with the atoms relaxed, at 0 K", "program": "dft", "known_error": "In our tests of r²SCAN on semiconductors and insulators without moments, the bulk modulus was typically 6% from the measured one (167 crystals), and the shear modulus 4%, mostly too high (57)."}, "notes": ["The constants are the independent ones, in Voigt's notation, with x along a and y in the plane of a and b.", "The first three moduli are a polycrystal's, as Hill's means of Reuss's and Voigt's bounds, and they give the sound speeds and the Debye temperature. The hydrostatic bulk modulus is a single crystal's, in the limit of zero pressure. The minimum conductivity is Cahill's estimate of what vibrations alone would carry in the same solid fully disordered, at high temperature, and isn't the crystal's.", "An elastically stable crystal can still have unstable vibrations.", "The remaining notes are on the crystal's structure and ground state.", "The gap of a halide in r²SCAN is typically 25 to 35% too narrow, by our tests."], "values": {"bulk_modulus_GPa": 105, "shear_modulus_GPa": 55.1, "young_modulus_GPa": 141, "poisson_ratio": 0.28, "elastically_stable": true, "elastic_constants_GPa": {"C11": 144, "C12": 95.2, "C13": 65.2, "C33": 208, "C44": 56.6, "C66": 102}, "density_g_per_cm3": 3.18, "hydrostatic_bulk_modulus_GPa": 105, "bulk_modulus_bounds_GPa": [105, 105], "shear_modulus_bounds_GPa": [49.2, 61.0], "universal_anisotropy_index": 1.2, "bulk_over_shear_modulus": 1.9, "young_moduli_along_x_y_z_GPa": [78.1, 78.1, 173], "linear_compressibilities_along_x_y_z_per_TPa": [3.47, 3.47, 2.63], "longitudinal_sound_speed_km_per_s": 7.49, "transverse_sound_speed_km_per_s": 4.16, "mean_sound_speed_km_per_s": 4.64, "debye_temperature_K": 624, "minimum_lattice_thermal_conductivity_W_per_m_K": 1.8}, "measured": ["The measured bulk modulus is 101.9 GPa, at 298 K, by ultrasonic pulse superposition, on a single crystal (Jones, thesis, 1976).", "The measured isotropic shear modulus is 54.7 GPa, at 298 K, by ultrasonic pulse superposition, on a single crystal (Jones, thesis, 1976).", "The measured hardness is about 4.07 GPa, a Knoop hardness, near room temperature, on a single crystal (quoted by Cho et al., arXiv:2605.29079, 2026).", "The measured Debye temperature is 626 K (quoted by Jones, thesis, 1976).", "The measured elastic constants are C₁₁ = 140.8 GPa, C₁₂ = 90 GPa, C₁₃ = 63.5 GPa, C₃₃ = 205.3 GPa, C₄₄ = 56.7 GPa and C₆₆ = 95.7 GPa, at 298 K, by ultrasonic pulse superposition, on a single crystal (Jones, thesis, 1976).", "Crystals usually soften as they warm, so a modulus that is measured at room temperature tends to lie below the true one at 0 K.", "A hardness depends on the load, and on the sample's defects and grain size.", "Measured: C11 137 GPa (tetragonal, single crystal, 298 K).", "Measured: C11 140.8 GPa (single crystal, 300 K).", "Measured: C12 87 GPa (tetragonal, single crystal, 298 K).", "Measured: C12 88 GPa (single crystal).", "Measured: C13 62.9 GPa (sellaite, single crystal).", "Measured: C13 62 GPa (single crystal).", "Measured: C33 201 GPa (single crystal).", "Measured: C44 55.2 GPa (single crystal, 298 K, ultrasonic pulse).", "Measured: C44 55.4 GPa (single crystal).", "Measured: C44 56.5 GPa (single crystal).", "Measured: C66 97.8 GPa (single crystal, 298 K, ultrasonic pulse).", "Measured: C66 95.5 GPa (tetragonal, single crystal, 298 K).", "Measured: Debye temperature 535 K (tetragonal, single crystal).", "Measured: Poisson's ratio 0.269.", "Measured: Poisson's ratio 0.272 (rutile, single crystal, 293 K, Hill average from single-crystal constants, ultrasonic pulse).", "Measured: Poisson's ratio 0.28 (298 K).", "Measured: Young's modulus 138 GPa (298 K).", "Measured: Young's modulus 142 GPa (polycrystal, 293 K, hot pressed).", "Measured: Young's modulus 138.5 GPa (tetragonal).", "Measured: bulk modulus 100.13 GPa (rutile, single crystal, 293 K, isothermal, Hill average from single-crystal constants, ultrasonic pulse).", "Measured: bulk modulus 101.6 GPa (rutile, isothermal, converted from adiabatic, ultrasonic).", "Measured: density 3.148 g/cm³ (theoretical density).", "Measured: density 3.1 g/cm³ (sellaite).", "Measured: density 3.17 g/cm³ (sellaite).", "Measured: longitudinal speed of sound 7.41 km/s (rutile, polycrystal, 298 K, ultrasonic pulse).", "Measured: shear modulus 53.9 GPa.", "Measured: shear modulus 54.7 GPa.", "Measured: transverse speed of sound 4.14 km/s (rutile, polycrystal).", "Measured: transverse speed of sound 4.164 km/s (rutile, polycrystal, 298 K, ultrasonic pulse)."], "structure": {"cell": {"a": 4.622, "c": 3.047}, "sites": [["Mg", "2a", 0, 0, 0], ["F", "4f", 0.3029, 0.3029, 0]], "relaxed_in": "r²SCAN", "starting_structure": "a measured one from the Crystallography Open Database"}, "ground_state": {"method": "r²SCAN", "program": "dft", "energy_above_hull_meV_per_atom": 0, "magnetic_order": "none"}, "run_times": {"this_property": ["r²SCAN relaxation in a fixed cell for the elastic constants, 4 runs (6 atoms, 300 k-points): from 9 s (3 steps) to 15 s (4 steps) on 4 vCPUs (Intel Xeon), summing to 47 s."]}}